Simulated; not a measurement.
{"formula": "Sr2CaTeO6", "space_group": "P2_1/c", "property": "electric field gradients and quadrupole couplings", "method": {"name": "r²SCAN", "program": "dft", "known_error": "In our tests on 74 crystals, 83 quadrupole couplings of various elements lay typically 10% from the measured ones, and within 25% four times in five, though small ones can be far off."}, "notes": ["The gradients are for atoms at rest. Vzz is the tensor's principal value of largest size. A coupling is the size of eQVzz/h, for the isotope's tabulated quadrupole moment Q (Stone, IAEA, INDC(NDS)-0833, 2021). A site's number counts its element's sites in the structure's order.", "Spin–orbit coupling is left out, which can move the gradients at and beside Te. In our tests it moved some heavy elements' by next to nothing, and Bi's in Bi₂Se₃ by over half.", "The remaining notes are on the crystal's structure and ground state.", "The gap in r²SCAN is typically 20 to 30% too narrow, by our tests."], "caution": "Some of these results are doubtful; see the notes after them.", "structure": {"cell": {"a": 5.794, "b": 5.858, "c": 10.038, "beta": 125.04}, "sites": [["Sr", "4e", 0.2579, 0.0366, 0.7498], ["Ca", "2a", 0, 0, 0], ["Te", "2d", 0.5, 0, 0.5], ["O", "4e", 0.1958, 0.0227, 0.2723], ["O", "4e", 0.2725, 0.6921, 0.0379], ["O", "4e", 0.3557, 0.2338, 0.0434]], "relaxed_in": "r²SCAN", "starting_structure": "a measured one from the Crystallography Open Database"}, "values": {"sites": {"Sr": {"Vzz_1e21_V_per_m2": -4.6, "asymmetry": 0.4, "isotope": "87Sr", "quadrupole_coupling_size_MHz": 33.9, "highest_NQR_line_MHz": 5.58}, "Ca": {"Vzz_1e21_V_per_m2": 0.4, "asymmetry": 0.38, "isotope": "43Ca", "quadrupole_coupling_size_MHz": 0.392, "highest_NQR_line_MHz": 0.083}, "Te": {"Vzz_1e21_V_per_m2": -0.63, "asymmetry": 0.8}, "O1": {"Vzz_1e21_V_per_m2": 10.0, "asymmetry": 0.07, "Vzz_axis": "towards a neighbouring Te", "isotope": "17O", "quadrupole_coupling_size_MHz": 6.22, "highest_NQR_line_MHz": 1.86}, "O2": {"Vzz_1e21_V_per_m2": 9.93, "asymmetry": 0.15, "Vzz_axis": "towards a neighbouring Te", "isotope": "17O", "quadrupole_coupling_size_MHz": 6.14, "highest_NQR_line_MHz": 1.84}, "O3": {"Vzz_1e21_V_per_m2": 10.0, "asymmetry": 0.16, "Vzz_axis": "towards a neighbouring Te", "isotope": "17O", "quadrupole_coupling_size_MHz": 6.21, "highest_NQR_line_MHz": 1.85}}}, "ground_state": {"method": "r²SCAN", "program": "dft", "energy_above_hull_meV_per_atom": 0, "magnetic_order": "none"}, "notes_on_the_results": {"notes": ["By Löwdin's projections, O1's p orbital along the axis of Vzz holds 1.51 electrons, and the two across it 1.78 each on average; O2's p orbital along the axis of Vzz holds 1.51 electrons, and the two across it 1.78 each on average; O3's p orbital along the axis of Vzz holds 1.51 electrons, and the two across it 1.78 each on average. These counts move charge from anions to cations, so they compare only between sites with like neighbours, and to about 0.03 electron. They can explain a change of tens of percent in a gradient, but no smaller one.", "Where the asymmetry is near 1, Vzz's sign and axis say little."]}, "run_times": {"this_property": ["r²SCAN single point with electric field gradients (20 atoms, 150 k-points): 13 s on 16 vCPUs (Intel Xeon).", "r²SCAN single point (20 atoms, 150 k-points): 8 s on 16 vCPUs (AMD EPYC).", "Together these used 5.6 vCPU-minutes."]}}